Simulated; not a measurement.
{"formula": "LaSi2", "space_group": "I4_1/amd", "property": "formation and cohesive energy", "units": {"formation energy": "eV per atom", "cohesive energy": "eV per atom"}, "notes": ["These energies are for 0 K, without zero-point motion, and without spin–orbit coupling unless their method names it.", "The starting structure is a calculated one from the Materials Project, with 6 atoms in the primitive cell.", "A method without structure_from relaxed the crystal itself. Its time sums all of its runs on this crystal, with any search of magnetic orders. A method with structure_from starts from that ground state, whose runs its time leaves out, and so does one with relaxed_again_from, which then relaxes the crystal by its own method. Runs on elements and free atoms, which many crystals share, are mostly left out too. Machines differ, so like runs' times can differ severalfold. K-points are counted before symmetry."], "calculated": {"the local density approximation": [{"method": "LDA", "program": "our DFT code", "notes": ["Its PAW files were made for PBE, and in tests two programs' LDA formation energies typically differed by 0.01 eV per atom, and by 0.02 in oxides."], "values": {"formation energy": -0.717}, "vCPU_hours": 0.15, "longest_run": "Our DFT code, LDA single point (12 atoms, 144 k-points, spin-polarised, light settings): 25 s on 4 vCPUs (Intel Xeon)"}], "GGAs": [{"method": "AM05", "program": "VASP 6.6.1", "values": {"formation energy": -0.739}}, {"method": "BLYP", "program": "our DFT code", "values": {"formation energy": -0.498}, "vCPU_hours": 0.063, "longest_run": "Our DFT code, BLYP single point (6 atoms, 800 k-points): 20 s on 4 vCPUs (Intel Xeon)"}, {"method": "PBE", "program": "VASP 6.6.1", "values": {"formation energy": -0.665}}, {"method": "PBE", "program": "our DFT code", "values": {"formation energy": -0.664}, "vCPU_hours": 0.11, "longest_run": "Our DFT code, PBE single point with band energies (6 atoms, 400 k-points, bands at 172 k-points): 18 s on 4 vCPUs (Intel Xeon)"}, {"method": "PBEsol", "program": "our DFT code", "values": {"formation energy": -0.727}, "vCPU_hours": 0.12, "longest_run": "Our DFT code, PBEsol single point (6 atoms, 800 k-points): 18 s on 4 vCPUs (Intel Xeon)"}, {"method": "PBEsol", "program": "VASP 6.6.1", "values": {"formation energy": -0.727}}, {"method": "revPBE", "program": "our DFT code", "values": {"formation energy": -0.647}, "vCPU_hours": 0.18, "longest_run": "Our DFT code, revPBE single point (12 atoms, 144 k-points, spin-polarised, light settings): 30 s on 4 vCPUs (Intel Xeon)"}, {"method": "RPBE", "program": "our DFT code", "values": {"formation energy": -0.639}, "vCPU_hours": 0.18, "longest_run": "Our DFT code, RPBE single point (12 atoms, 128 k-points, spin-polarised, light settings): 26 s on 4 vCPUs (Intel Xeon)"}], "GGAs with dispersion forces": [{"method": "BEEF-vdW", "program": "VASP 6.6.1", "values": {"formation energy": -0.635}}, {"method": "optB86b-vdW", "program": "VASP 6.6.1", "values": {"formation energy": -0.683}}, {"method": "optB88-vdW", "program": "VASP 6.6.1", "values": {"formation energy": -0.626}}, {"method": "PBE+D3", "program": "our DFT code", "values": {"formation energy": -0.729}, "vCPU_hours": 0.13, "longest_run": "Our DFT code, PBE+D3 single point (12 atoms, 144 k-points, spin-polarised, light settings): 17 s on 4 vCPUs (Intel Xeon)"}, {"method": "rev-vdW-DF2", "program": "VASP 6.6.1", "values": {"formation energy": -0.675}}, {"method": "revPBE+D3", "program": "our DFT code", "values": {"formation energy": -0.759}, "vCPU_hours": 0.15, "longest_run": "Our DFT code, revPBE+D3 relaxation (6 atoms, 800 k-points, 4 steps): 23 s on 4 vCPUs (Intel Xeon)"}, {"method": "rVV10", "program": "VASP 6.6.1", "values": {"formation energy": -0.568}}, {"method": "vdW-DF-cx", "program": "VASP 6.6.1", "values": {"formation energy": -0.716}}, {"method": "vdW-DF2", "program": "VASP 6.6.1", "values": {"formation energy": -0.44}}, {"method": "vdW-DF3-opt2", "program": "VASP 6.6.1", "values": {"formation energy": -0.68}}], "meta-GGAs": [{"method": "LAK", "program": "VASP 6.6.1", "values": {"formation energy": -0.575}, "notes_on_the_results": {"notes": ["Its formation energy is from double hcp La (space group P6_3/mmc, antiferromagnetic in LAK, unlike the real metal) and Si (space group Fd-3m)."]}}, {"method": "MS2", "program": "VASP 6.6.1", "values": {"formation energy": -0.578}}, {"method": "revTPSS", "program": "VASP 6.6.1", "notes": ["In our tests this functional took one or more elements, which it isn't run on, to energies that seem too low by over 0.1 eV per atom. A compound could do the same."], "values": {"formation energy": -0.771}}, {"method": "r²SCAN", "program": "our DFT code", "values": {"formation energy": -0.705, "cohesive energy": 5.13}, "vCPU_hours": 0.12, "longest_run": "Our DFT code, r²SCAN relaxation (6 atoms, 288 k-points, 8 steps): 21 s on 4 vCPUs (Intel Xeon)"}, {"method": "r²SCAN", "program": "VASP 6.6.1", "values": {"formation energy": -0.703, "cohesive energy": 5.13}}, {"method": "r²SCAN", "program": "ABINIT 10.8.3", "values": {"formation energy": -0.695}}, {"method": "r²SCAN+D3", "program": "our DFT code", "values": {"formation energy": -0.735}, "vCPU_hours": 0.12, "longest_run": "Our DFT code, r²SCAN+D3 relaxation (6 atoms, 288 k-points, 8 steps): 21 s on 4 vCPUs (Intel Xeon)"}, {"method": "r²SCAN+D4", "program": "our DFT code", "values": {"formation energy": -0.724}, "vCPU_hours": 0.079, "longest_run": "Our DFT code, r²SCAN+D4 relaxation (6 atoms, 288 k-points, 8 steps): 9 s on 4 vCPUs (AMD EPYC)"}, {"method": "r²SCAN+rVV10", "program": "our DFT code", "values": {"formation energy": -0.727, "cohesive energy": 5.35}, "vCPU_hours": 0.13, "longest_run": "Our DFT code, r²SCAN+rVV10 single point (6 atoms, 243 k-points, spin-polarised, light settings): 15 s on 4 vCPUs (Intel Xeon)"}, {"method": "SCAN", "program": "VASP 6.6.1", "values": {"formation energy": -0.668}}], "hybrid functionals": [{"method": "B3LYP", "program": "our DFT code", "values": {"formation energy": -0.537}, "vCPU_hours": 3.0, "longest_run": "Our DFT code, B3LYP relaxation (6 atoms, 147 k-points, 5 steps): 11 min on 16 vCPUs (Intel Xeon)"}, {"method": "HSE06", "program": "our DFT code", "values": {"formation energy": -0.704}, "vCPU_hours": 1.7, "longest_run": "Our DFT code, HSE06 relaxation (6 atoms, 147 k-points, 5 steps): 5.9 min on 16 vCPUs (AMD EPYC)"}, {"method": "HSE06", "program": "VASP 6.6.1", "values": {"formation energy": -0.697}}, {"method": "HSE06+D3", "program": "our DFT code", "values": {"formation energy": -0.807}, "vCPU_hours": 4.0, "longest_run": "Our DFT code, HSE06+D3 relaxation (6 atoms, 147 k-points, 5 steps): 15 min on 16 vCPUs (AMD EPYC)"}, {"method": "HSEsol", "program": "our DFT code", "values": {"formation energy": -0.739}, "vCPU_hours": 2.0, "longest_run": "Our DFT code, HSEsol relaxation (6 atoms, 147 k-points, 5 steps): 7.2 min on 16 vCPUs (Intel Xeon)"}, {"method": "PBE0", "program": "our DFT code", "values": {"formation energy": -0.706}, "vCPU_hours": 1.1, "longest_run": "Our DFT code, PBE0 relaxation (6 atoms, 147 k-points, 5 steps): 3.8 min on 16 vCPUs (Intel Xeon)"}, {"method": "r²SCAN0", "program": "our DFT code", "values": {"formation energy": -0.734}, "vCPU_hours": 1.1, "longest_run": "Our DFT code, r²SCAN0 relaxation (6 atoms, 147 k-points, 5 steps): 3.8 min on 16 vCPUs (Intel Xeon)"}, {"method": "r²SCANh", "program": "our DFT code", "values": {"formation energy": -0.717}, "vCPU_hours": 0.53, "longest_run": "Our DFT code, r²SCANh relaxation (6 atoms, 147 k-points, 5 steps): 92 s on 16 vCPUs (AMD EPYC)"}]}, "without_a_value": [{"methods": ["r²SCAN-L in VASP"], "why": "Our set-up doesn't run it."}, {"methods": ["OFR2 in VASP"], "why": "Our set-up doesn't run it."}]}